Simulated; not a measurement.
{"formula": "K3Nd2TmSe6", "space_group": "C2/m", "property": "band gap", "method": {"name": "HSE06, without phonons or spin–orbit coupling", "program": "our DFT code", "known_error": "In our tests on six semiconductors with 4f electrons in the core, HSE06's gap was narrower than the measured one, mostly an edge of absorption, by 0.35 eV on average and by up to 0.6."}, "notes": ["Real 4f levels can lie within the gap, and absorb light below it.", "Coordinates of k are in the reciprocal axes of the conventional cell.", "The remaining notes are on the crystal's structure and ground state.", "Nd and Tm are calculated as trivalent, with their 4f electrons held in the core, so those moments and levels are left out. Their PAW files are pslibrary's, regenerated with an added f projector that was set by agreement with VASP.", "Tm's empty 4f level may really lie below the conduction band, and narrow the gap."], "values": {"band_gap_eV": 2.66, "gap_type": "indirect", "valence_top_at": "Γ", "conduction_bottom_at": "zone-boundary point k = (0, 1, 0)", "least_direct_gap_eV": 3.12, "least_direct_gap_at": "zone-boundary point k = (0.5, 0.5, −0.5)"}, "structure": {"cell": {"a": 7.356, "b": 12.743, "c": 7.951, "beta": 107.98}, "sites": [["K", "2a", 0, 0, 0], ["K", "4g", 0, 0.331, 0], ["Nd", "4h", 0, 0.1663, 0.5], ["Tm", "2d", 0, 0.5, 0.5], ["Se", "4i", 0.2487, 0, 0.7114], ["Se", "8j", 0.2312, 0.339, 0.7108]], "relaxed_in": "r²SCAN+rVV10", "starting_structure": "a calculated one from the Alexandria database"}, "ground_state": {"method": "r²SCAN+rVV10", "program": "our DFT code", "energy_above_hull_meV_per_atom": 6, "band_gap_eV": 2.19, "magnetic_order_without_4f_moments": "none"}, "run_times": {"this_property": ["Our DFT code, HSE06 single point with band energies (12 atoms, 3×3×3 k-mesh, bands at 5 k-points): 3.2 min on 16 vCPUs (Intel Xeon)."]}}